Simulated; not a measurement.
{"formula": "Sr2CdSbP", "space_group": "Cmc2_1", "property": "electric field gradients and quadrupole couplings", "method": {"name": "r²SCAN+rVV10", "program": "dft", "known_error": "In our tests on 74 crystals, 83 quadrupole couplings of various elements lay typically 10% from the measured ones, and within 25% four times in five, though small ones can be far off."}, "notes": ["The gradients are for atoms at rest. Vzz is the tensor's principal value of largest size. A coupling is the size of eQVzz/h, for the isotope's tabulated quadrupole moment Q (Stone, IAEA, INDC(NDS)-0833, 2021). A site's number counts its element's sites in the structure's order.", "Spin–orbit coupling is left out, which can move the gradients at and beside Sb. In our tests it moved some heavy elements' by next to nothing, and Bi's in Bi₂Se₃ by over half.", "The remaining notes are on the crystal's structure and ground state.", "Without spin–orbit coupling, a narrow gap in r²SCAN+rVV10 of a compound of Sb, Te, Hg or Tl can be too wide as well as too narrow."], "structure": {"cell": {"a": 4.505, "b": 16.752, "c": 7.942}, "sites": [["Sr", "4a", 0, 0.0383, 0], ["Sr", "4a", 0, 0.219, 0.3808], ["Cd", "4a", 0, 0.4036, 0.1648], ["Sb", "4a", 0, 0.4273, 0.795], ["P", "4a", 0, 0.171, 0.7504]], "relaxed_in": "r²SCAN+rVV10", "starting_structure": "a calculated one, made by putting other elements into a structure from the Materials Project or the Crystallography Open Database and relaxing it with the learned potential PET-OMat"}, "values": {"sites": {"Sr1": {"Vzz_1e21_V_per_m2": -2.3, "asymmetry": 0.61, "isotope": "87Sr", "quadrupole_coupling_size_MHz": 17.0, "highest_NQR_line_MHz": 2.74}, "Sr2": {"Vzz_1e21_V_per_m2": 3.73, "asymmetry": 0.41, "isotope": "87Sr", "quadrupole_coupling_size_MHz": 27.5, "highest_NQR_line_MHz": 4.53}, "Cd": {"Vzz_1e21_V_per_m2": -5.22, "asymmetry": 0.59}, "Sb": {"Vzz_1e21_V_per_m2": -21.8, "asymmetry": 0.7, "Vzz_axis": "along a", "isotope": "121Sb", "quadrupole_coupling_size_MHz": 286, "highest_NQR_line_MHz": 79.6}, "P": {"Vzz_1e21_V_per_m2": -5.88, "asymmetry": 0.69}}}, "ground_state": {"method": "r²SCAN+rVV10", "program": "dft", "energy_above_hull_meV_per_atom": 3, "magnetic_order": "none"}, "notes_on_the_results": {"notes": ["By Löwdin's projections, Sb's p orbital along the axis of Vzz holds 1.44 electrons, and the two across it 1.34 each on average. These counts move charge from anions to cations, so they compare only between sites with like neighbours, and to about 0.03 electron. In our tests an imbalance of under 0.2 electron followed the gradient poorly."]}, "run_times": {"this_property": ["r²SCAN+rVV10 single point with electric field gradients (10 atoms, 144 k-points): 36 s on 4 vCPUs (AMD EPYC).", "r²SCAN+rVV10 single point (10 atoms, 144 k-points): 45 s on 4 vCPUs (AMD EPYC).", "Together these used 5.4 vCPU-minutes."]}}